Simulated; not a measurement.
{"formula": "SnNb3S6", "space_group": "P6_322", "property": "optical response and colour of a metal", "method": {"name": "r²SCAN", "program": "dft", "known_error": "In our tests on 21 metals, its reflectance near 633 nm missed the measured one by 4 percentage points in the median, but by 19 to 28 in copper, TiN and AuAl₂, and in an earlier test by 38 in VN."}, "notes": ["The spectrum is that of independent particles, without local fields or spin–orbit coupling. The free electrons' damping isn't calculated, but taken as 0.1 eV. The transitions between bands are smeared by 0.1 eV, and their lifetimes, which would smooth peaks and dips, are left out.", "A reflectance is a flat surface's at normal incidence, and the colour is that of its mirror reflection in daylight. They and ε are means over polarisations. The film is free-standing and has that mean ε, and the sunlight is AM1.5G. The sphere is far smaller than the wavelength, and a value for a range is a mean over photon energy.", "The lowest plasmon is taken as the first energy at which ε₁ rises through zero with an ε₂ under 2, or under 5 if that zero is sharp. The strongest peak of energy loss can lie far higher."], "structure": {"cell": {"a": 5.827, "c": 14.481}, "sites": [["Sn", "2c", "1/3", "2/3", 0.25], ["Nb", "2a", 0, 0, 0], ["Nb", "4f", "1/3", "2/3", 0.5012], ["S", "12i", -0.0003, 0.3325, 0.6072]], "relaxed_in": "r²SCAN", "starting_structure": "a calculated one from the Materials Project"}, "values": {"unscreened_plasma_energy_of_free_electrons_eV": 2.26, "least_unscreened_plasma_energy_over_polarisations_eV": 0.72, "polarisation_of_plasmon_and_onset": "across c", "lowest_plasmon_eV": 0.82, "interband_onset_eV": null, "width_of_clear_window_above_plasmon_eV": 0.7, "reflectance_percent": {"450 nm": 39, "550 nm": 38, "633 nm": 39, "650 nm": 39}, "permittivity_at_633_nm": {"ε1": 15, "ε2": 8.6}, "interband_ε2": {"0.5 eV": 4.7, "0.75 eV": 2.4, "1 eV": 1.7, "1.25 eV": 1.7, "1.5 eV": 1.0, "2 eV": 9.3, "3 eV": 11, "5 eV": 13}, "colour_CIELAB": {"L*": 68, "a*": 1, "b*": 0, "C*": 2}, "sunlight_absorbed_by_an_opaque_piece_percent": 65, "daylight_through_a_10_nm_film_percent": 38, "width_of_hyperbolic_range_eV": 0.41, "absorption_of_a_small_sphere_in_water_um2_per_um3": {"400 to 700 nm": 8.3, "700 to 1350 nm": 1.4}, "mean_interband_ε2_from_800_to_2500_nm": 2.2}, "ground_state": {"method": "r²SCAN", "program": "dft", "energy_above_hull_meV_per_atom": 0, "magnetic_order": "none"}, "notes_on_the_results": {"notes": ["The free electrons' plasma energy is 2.26 eV (2.7 across c and 0.7 along c). The plasmon is given for light polarised across c, where the crystal conducts best. With the transitions between bands, the lowest plasmon lies at 0.82 eV, where that polarisation's ε₁ rises through zero and ε₂, with the free electrons' part, is 2.2. With such a loss a zero counts only if its width is under a fifth of its energy, and this one's width is 0.12 eV, which depends on the assumed damping. By axis, the lowest plasmons are: 0.82 eV across c and none under 8 eV (a zero at 0.15 eV is too damped) along c.", "Up to 8 eV, the mean ε₂ of the transitions between bands has local peaks of 2.6 at 1.1 eV, 12 at 3.1 eV and 14 at 4.8 eV. For light polarised across c, the ε₂ of the transitions between bands is already over 1 at 0.3 eV, the lowest energy that is looked at, so no onset is given. But it falls under 1 higher up. Counting only energies below 5 eV, it stays there longest from 0.80 eV, and that stretch ends at 1.52 eV. It stays under 1 from the plasmon up to 1.52 eV, which is a clear window of 0.70 eV.", "At 633 nm, depending on the polarisation, it reflects 42% across c and 33% along c, a contrast of 8 points by the unrounded values.", "Between 0.5 and 5 eV, a small sphere of it in water absorbs with its most prominent peak at 0.75 eV, where its cross-section for each volume is 16 μm² per μm³ and ε is −2.5 + 3.2i for the polarisation that absorbs most. By 5 eV that cross-section has risen further, to 33. The sphere's plasmon needs ε₁ near −3.5 and a small ε₂.", "From 0.3 eV, the lowest energy that is looked at, to 0.71 eV the crystal is hyperbolic: ε₁ is negative for one polarisation and positive for another, and in both larger in size than ε₂. The loss matters least at 0.48 eV, where ε is −18 + 10i across c and 11 + 6.3i along c. Its upper end is set by the negative ε₁, and just beyond it ε is −3.7 + 3.8i across c."]}, "run_times": {"this_property": ["r²SCAN single point with independent-particle optics (20 atoms, 192 k-points, 151 empty bands): 28 min on 4 vCPUs (AMD EPYC)."]}}